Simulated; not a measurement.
{"material": "A free film of polar orthorhombic (Pca2₁) ZrO2 with (101) faces, 8 layers of cations thick, at its crystal's own lattice, with 1 × (O²⁻ added on the polarisation's positive face and O²⁻ taken off on its negative one) in the cell", "series": ["A free film of polar orthorhombic (Pca2₁) ZrO2 with (101) faces, 8 layers of cations thick, at its crystal's own lattice. What changes is what cancels the polarisation's bound charge.", "A free film of a compound in the phase polar orthorhombic (Pca2₁) with (101) faces, 8 layers of cations thick, at its crystal's own lattice, with 1 × (O²⁻ added on the polarisation's positive face and O²⁻ taken off on its negative one) in the cell. What changes is the compound."], "method": "Plane-wave PAW DFT in VASP 6.6.1, with static nuclei and a 600 eV cutoff, on a neutral periodic film of Zr16O32 with 14 Å of vacuum and a dipole correction. It was cut from the crystal's r²SCAN+rVV10 structure (indexed on a cell of 5.273, 5.062 and 5.085 Å at 90.0°, 90.0° and 90.0°), with a face of 5.062 × 7.325 Å at 90.0°. Energies are on a 2×1 k-mesh that is shifted off Γ. Levels are on a 2×2 one with Γ, which can miss a band's edge, and so are HSE06's energies, as differences from r²SCAN+rVV10's. One-shot HSE06 is HSE06's energy and levels on r²SCAN+rVV10's orbitals, without self-consistency. There is no vibrational energy, substrate or electrode. The learned potential PET-MAD, with an electrostatic term of ours, relaxed 738 arrangements of a face on 1 cut of the crystal, with the inside held, and then 12 whole films. It also relaxed 3 starts made from the forms that like films take at another thickness or strain, in a smaller cell or in a like compound. With steps from PET-MAD, r²SCAN+rVV10 relaxed 1 structure. No larger cell was searched, and no other phase unless this film or a like one fell into it. Every atom was free, with no symmetry. The other functionals' values are single points on that structure and on its crystal's. By our own marks, a film keeps its phase if at most a twentieth of its middle layers' bonds break, as few are new, and as vectors they lie within 0.35 Å of the crystal's on average. A bond that moves by over 1.2 Å counts as broken.", "known_errors": ["We have no measured energy for this sort of ending.", "The crystals' ionisation energies in HSE06, one-shot or self-consistent, against 9 from photoemission on oxides and GaN: 7% off on average (our mark is 10%), and 3 are too large in size; the changes between them are 71% off (mark 50%), and 24 of 27 go the right way. This missed our marks.", "A search with twice the effort, from another seed, found a lower form, by over 0.02 J/m², in 3 of 34 films with an ending or moved ions that keep their phase. The largest gain was 0.09 J/m², or 8% of their mean surface energy.", "The records give the forms so found, but a film with no such start may have missed as much.", "In PBEsol, Quantum ESPRESSO's energies for each area differ from VASP's by 1.1% on average, in 82 of our bare films.", "On average over the 319 of our bare ZrO2 films that had both, one-shot HSE06 differs from self-consistent HSE06 by 0.2% in the energy for each area, +0.05 eV (+0.6%) in the ionisation energy and +0.12 eV (+2.4%) in the gap."], "doubts": ["Some of these results are doubtful; see the notes after them."], "thickness_at_the_crystal's_density_nm": 1.46, "r²SCAN+rVV10_phase": "Of the 81 bonds that its middle has as cut, it has broken 2, and it has made 1 new. As vectors they lie 0.32 Å from the crystal's. The coordination there is 6.8. So it keeps its phase.", "energies": {"about": "The film's energy over that of its crystal, for the area of its two faces, so it's their mean.", "excess_energy_J_per_m2": {"r²SCAN+rVV10": 1.979, "r²SCAN": 1.759, "PBEsol": 1.662, "LDA": 1.918, "one-shot HSE06": 1.702, "HSE06": 1.701, "spread_as_percent_of_the_main_value": 16}, "the_compound's_usual_phase": "monoclinic (P2₁/c)", "the_film's_energy_over_that_phase's_crystal_meV_per_cation": {"r²SCAN+rVV10": 607.4, "r²SCAN": 558.8, "PBEsol": 533.2, "LDA": 595.0, "one-shot HSE06": 554.8, "HSE06": 554.8}, "its_own_crystal's_part_of_that_meV_per_cation": {"r²SCAN+rVV10": 34.8, "r²SCAN": 50.0, "PBEsol": 52.3, "LDA": 40.1, "one-shot HSE06": 62.4, "HSE06": 62.7}, "energy_of_the_change_from_the_bare_film_eV": {"for": "each pair of charges", "r²SCAN+rVV10": -0.757, "r²SCAN": -0.659, "PBEsol": -0.562, "LDA": -0.485, "one-shot HSE06": -0.361, "HSE06": -0.356, "methods_agree_on_the_sign": "yes"}}, "r²SCAN+rVV10_stress": {"about": "The film's stress beyond its crystal's, as the mean of its two faces. It's positive where a face would shrink, and x is along the cell's first axis.", "excess_stress_N_per_m": {"xx": -0.47, "yy": 7.05, "xy": -0.74}}, "r²SCAN+rVV10_polarisation": {"the_crystal's_bound_charge_by_formal_charges": "0.91 e on each face of the cell (39 μC/cm²), positive on the bottom", "opposite_charge_of_the_moved_ions_e": 2}, "levels_eV": {"the_top's_vacuum_over_the_bottom's": {"r²SCAN+rVV10": -1.21, "r²SCAN": -1.22, "PBEsol": -1.11, "LDA": -1.12, "HSE06": -1.34}, "about_the_edges": "Against the vacuum beside each face. The film's own edges are its last filled and first empty levels, wherever in the film they lie. The crystal's edges are those of the bulk, placed by the mean potential at the middle layers' cations, so they leave out surface states and confinement.", "the_film's_own_edges": {"r²SCAN+rVV10": {"top": {"ionisation_energy": 5.32, "electron_affinity": 1.82}, "bottom": {"ionisation_energy": 6.54, "electron_affinity": 3.03}, "gap": 3.51}, "one-shot HSE06": {"top": {"ionisation_energy": 6.04, "electron_affinity": 1.38}, "bottom": {"ionisation_energy": 7.25, "electron_affinity": 2.59}, "gap": 4.66}, "HSE06": {"top": {"ionisation_energy": 5.83, "electron_affinity": 1.39}, "bottom": {"ionisation_energy": 7.16, "electron_affinity": 2.73}, "gap": 4.43}}, "the_crystal's_edges": {"r²SCAN+rVV10": {"top": {"ionisation_energy": 5.54, "electron_affinity": 1.16}, "bottom": {"ionisation_energy": 6.75, "electron_affinity": 2.37}, "gap": 4.38}, "one-shot HSE06": {"top": {"ionisation_energy": 6.29, "electron_affinity": 0.68}, "bottom": {"ionisation_energy": 7.5, "electron_affinity": 1.89}, "gap": 5.6}, "HSE06": {"top": {"ionisation_energy": 6.1, "electron_affinity": 0.6}, "bottom": {"ionisation_energy": 7.44, "electron_affinity": 1.94}, "gap": 5.5}}, "change_in_the_crystal's_ionisation_energy_from_the_bare_film_as_the_faces'_mean": {"r²SCAN+rVV10": -0.64, "one-shot HSE06": -0.64, "HSE06": -0.72, "methods_agree_on_the_sign": "yes"}}, "r²SCAN+rVV10_structure": {"about": "Coordinations are Hoppe's effective ones, with their weighted bond lengths. An anion's charge is Bader's, with its hydrogens'. A face's anions are those down to 1.2 Å under its outer layer of cations.", "space_group_within_0.05_A": "P1", "its_cut_leaves_two_like_faces": false, "the_crystal": {"coordination": 6.8, "bond_A": 2.148, "bader_charge_e": 2.68, "anions": ["4 O on 3 cations at 2.12 Å, -1.33 e", "4 O on 4 cations at 2.19 Å, -1.35 e"]}, "layers_of_cations_from_the_top": {"coordination": [4.5, 6.2, 6.5, 6.6, 7.1, 7.0, 6.2, 4.4], "bond_A": [2.041, 2.129, 2.146, 2.157, 2.183, 2.182, 2.143, 2.024], "bader_charge_e": [2.59, 2.66, 2.67, 2.67, 2.68, 2.68, 2.65, 2.58]}, "spacings_between_them_A": [1.706, 1.86, 1.801, 1.826, 1.771, 1.841, 1.661], "their_changes_from_the_crystal's_percent": [-6.8, 1.7, -1.6, -0.2, -3.2, 0.6, -9.3], "each_face's_anions_and_any_foreign_ones_inside": {"top": ["2 O on 2 cations at 2.06 Å, -1.32 e", "2 O on 3 cations at 2.12 Å, -1.32 e"], "bottom": ["2 O on 2 cations at 2.01 Å, -1.27 e", "2 O on 3 cations at 2.15 Å, -1.33 e"]}, "cell_A": [[5.062, 0.0, 0.0], [0.0, 7.325, 0.0], [0.0, 0.0, 28.0]], "fractional_positions": {"O": "0.6794 0.9945 0.7501; 0.5216 0.4770 0.7350; 0.0097 0.5393 0.7314; 0.1109 0.1984 0.7005; 0.4425 0.7343 0.6715; 0.9291 0.8367 0.6677; 0.5494 0.2265 0.6653; 0.9114 0.4737 0.6373; 0.4500 0.4902 0.6017; 0.0801 0.1175 0.6014; 0.5497 0.9790 0.6012; 0.0957 0.7517 0.5759; 0.9047 0.4014 0.5402; 0.4475 0.2427 0.5359; 0.5569 0.7463 0.5348; 0.8953 0.0254 0.5123; 0.1070 0.6909 0.4821; 0.5442 0.5066 0.4701; 0.4375 0.0156 0.4685; 0.1004 0.3057 0.4511; 0.8838 0.9815 0.4187; 0.4441 0.7833 0.4057; 0.5534 0.2793 0.4009; 0.8998 0.6185 0.3994; 0.0915 0.2753 0.3561; 0.4442 0.5555 0.3404; 0.0870 0.9002 0.3352; 0.5396 0.0379 0.3349; 0.8717 0.5704 0.2980; 0.8963 0.1654 0.2711; 0.4126 0.3172 0.2686; 0.3291 0.8057 0.2499", "Zr": "0.7543 0.2517 0.7262; 0.7325 0.7311 0.7235; 0.2606 0.4645 0.6734; 0.2591 0.9953 0.6545; 0.7362 0.7137 0.6028; 0.7251 0.2556 0.5922; 0.2625 0.9743 0.5356; 0.2705 0.5155 0.5307; 0.7295 0.2395 0.4707; 0.7372 0.7825 0.4652; 0.2692 0.5105 0.4108; 0.2560 0.0565 0.3986; 0.7382 0.7814 0.3507; 0.7245 0.3040 0.3272; 0.2390 0.0545 0.2802; 0.2465 0.5664 0.2792"}}, "notes_on_the_results": {"doubts": ["By formal charges, the crystal's polarisation and any moved ions leave over 11 μC/cm² on each face. So its energy and stress include those of the field and the changed polarisation throughout it, and aren't its faces' own.", "The bare film that its change counts from is only metastable, 0.24 J/m² over one that has left the phase, in r²SCAN+rVV10.", "It seems to have split into two opposed polar domains, so no shift is given."]}, "run_times": ["a crystal's r²SCAN+rVV10 relaxation in VASP, with steps from PET-MAD, 10 runs (12 to 24 atoms): 274 to 1,537 s each on 16 vCPUs (AMD EPYC, Intel Xeon).", "a search of the faces with the learned potential PET-MAD, 5 runs (48 atoms): 205 to 697 s each on 16 vCPUs (Intel Xeon).", "a film's r²SCAN+rVV10 relaxation in VASP, with steps from PET-MAD, 10 runs (48 atoms): 327 to 2,246 s each on 16 vCPUs (AMD EPYC, Intel Xeon).", "relaxations with the learned potential PET-MAD, 6 runs (48 atoms): 41 to 98 s each on 8 vCPUs (AMD EPYC, Intel Xeon).", "a film's single points in VASP, in r²SCAN+rVV10, r²SCAN, PBEsol and the LDA, with Bader's charges by critic2, 2 runs (48 atoms): 699 to 730 s each on 16 vCPUs (AMD EPYC, Intel Xeon).", "a film's one-shot HSE06 single point in VASP, after one in r²SCAN+rVV10, 2 runs (48 atoms): 702 to 880 s each on 16 vCPUs (AMD EPYC, Intel Xeon).", "a film's HSE06 single point in VASP, after one in r²SCAN+rVV10, 2 runs (48 atoms): 4,619 to 4,817 s each on 32 vCPUs (AMD EPYC, Intel Xeon).", "a crystal's single points in VASP, in r²SCAN+rVV10, r²SCAN, PBEsol and the LDA, with Bader's charges by critic2 (12 atoms): 180 s on 8 vCPUs (AMD EPYC).", "a crystal's one-shot HSE06 single point in VASP, after one in r²SCAN+rVV10, 3 runs (12 atoms): 143 to 197 s each on 8 vCPUs (AMD EPYC, Intel Xeon).", "a crystal's HSE06 single point in VASP, after one in r²SCAN+rVV10, 3 runs (12 atoms): 1,148 to 1,358 s each on 32 vCPUs (AMD EPYC).", "a crystal's single points in VASP, in r²SCAN+rVV10, r²SCAN, PBEsol and the LDA, with Bader's charges by critic2, 2 runs (12 atoms): 179 to 240 s each on 16 vCPUs (AMD EPYC).", "a crystal's r²SCAN+rVV10 relaxation in VASP, with steps from PET-MAD, 2 runs (12 atoms): 330 to 446 s each on 8 vCPUs (Intel Xeon)."]}